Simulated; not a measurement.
{"material": "amorphous C₅₄Si₄₆ at 2.572 g/cm³", "nominal_atomic_percent": {"C": 54.0, "Si": 46.0}, "how_its_cells_were_made": "Learned potentials (NEPs) cooled 6 melts of about 100 atoms (starting temperature 3700 to 4100 K) at 8.1 to 34 K/ps, at the stated density. Of several coolings of each, the amorphous one of lowest energy was annealed by the learned potential PET-MAD. The amorphous ones were 6 from the NEP fitted to PBEsol. VASP, in r²SCAN+rVV10 without spin, then relaxed each glass's atoms at 0 K. Springs hindered gas molecules from forming while it was hot. The density is an input. So fast a quench leaves far more dangling bonds than a real film has, and the composition may really crystallise or unmix.", "cell": "Number 4 of 6. One cell's values scatter about the glass's.", "atoms_in_the_cell": {"C": 54, "Si": 46}, "structure": {"method": "A learned potential's quench, last relaxed in r²SCAN+rVV10 by our DFT code.", "cubic_cell_side_angstrom": 10.78, "positions_angstrom": {"C": [[1.13, 8.24, 7.39], [7.94, 0.63, 0.03], [5.96, 4.93, 3.05], [3.43, 6.65, 3.75], [0.06, 5.0, 0.98], [6.07, 3.9, 0.01], [10.36, 8.28, 0.29], [5.98, 9.6, 0.86], [2.35, 0.98, 2.16], [10.7, 6.94, 3.34], [5.24, 1.04, 5.76], [3.31, 9.11, 10.3], [9.82, 0.43, 2.37], [3.34, 4.15, 1.82], [6.65, 6.01, 8.74], [7.77, 6.45, 0.42], [10.76, 2.26, 0.11], [8.54, 1.69, 5.05], [6.96, 3.68, 6.22], [2.96, 3.53, 0.53], [9.25, 8.69, 6.2], [7.77, 0.98, 7.72], [2.18, 2.17, 6.73], [2.22, 0.88, 9.93], [2.08, 10.26, 1.9], [5.1, 5.92, 6.14], [0.49, 3.08, 9.53], [10.76, 9.59, 10.38], [1.91, 5.33, 6.68], [3.13, 1.59, 3.1], [0.58, 7.13, 4.5], [0.26, 0.45, 7.56], [5.21, 1.23, 10.01], [9.18, 9.11, 7.51], [8.51, 4.03, 9.85], [1.26, 4.22, 4.15], [10.04, 3.38, 6.76], [6.77, 7.37, 4.36], [3.96, 8.68, 5.49], [1.3, 9.95, 4.8], [8.89, 4.51, 3.51], [8.22, 6.75, 1.67], [4.25, 3.34, 4.78], [8.5, 3.42, 2.35], [6.28, 1.67, 2.6], [6.33, 8.93, 6.97], [3.95, 7.1, 8.2], [4.57, 6.78, 0.65], [3.4, 10.3, 7.54], [7.12, 3.43, 9.65], [4.49, 3.74, 8.06], [10.11, 5.94, 8.77], [3.14, 9.31, 2.36], [1.77, 6.23, 9.77]], "Si": [[1.77, 10.02, 0.02], [8.38, 5.95, 9.47], [7.46, 6.03, 3.22], [9.53, 3.64, 0.7], [4.27, 5.71, 2.25], [1.32, 1.72, 8.52], [6.58, 3.49, 1.95], [4.01, 2.55, 6.5], [8.42, 1.57, 3.15], [6.96, 1.73, 6.16], [9.53, 1.44, 6.8], [4.85, 10.06, 6.36], [7.32, 9.64, 10.47], [6.22, 0.64, 0.99], [3.02, 8.47, 7.24], [0.99, 6.45, 8.0], [2.85, 3.42, 3.48], [3.36, 7.23, 9.95], [1.09, 3.67, 6.09], [8.69, 3.6, 5.36], [3.77, 10.78, 9.38], [10.69, 5.04, 2.94], [4.38, 8.73, 1.03], [3.71, 5.4, 7.32], [0.07, 6.55, 10.52], [1.49, 4.48, 10.53], [1.98, 5.87, 4.79], [6.06, 5.85, 10.63], [0.58, 10.57, 3.11], [0.0, 9.54, 8.39], [4.88, 7.18, 4.85], [4.51, 3.07, 10.02], [7.5, 8.4, 5.55], [6.36, 4.24, 8.0], [7.56, 9.82, 8.06], [1.83, 1.97, 0.61], [5.71, 7.1, 7.56], [4.84, 1.67, 3.97], [9.76, 7.77, 1.92], [7.08, 1.56, 9.42], [9.95, 4.04, 8.58], [2.86, 8.74, 4.03], [5.65, 4.5, 5.0], [1.83, 0.32, 6.42], [9.79, 0.55, 0.45], [0.31, 8.54, 5.67]]}}, "density": {"method": "It's an input.", "g_per_cm3": 2.57}, "pressure": {"method": "The static pressure at that density, in r²SCAN+rVV10 by our DFT code.", "known_error": "It was within 1.5 GPa of VASP's in 19 films. It depends on the quench, and isn't a prediction of a deposited film's stress.", "caution": "Some of these results are doubtful; see the notes after them.", "gpa": -11.2, "notes_on_the_results": {"caution": ["At this density the quenched network is strongly stretched, so the values below aren't those of a film that is free of stress."]}}, "thermal_conductivity": {"method": "Calculated by the harmonic theory of Allen and Feldman, in r²SCAN+rVV10 without spin, by our plane-wave PAW DFT code. That relaxed the cell's atoms again at its volume, to 0.003 eV/Å, and found its force constants by perturbation theory, at 500 eV and the k-point (¼, ¼, ¼). They were interpolated to 4×4×4 wavevectors. The long-ranged forces of the Born charges are left out in this cell, where the filled and empty levels at that k-point, which may be a defect's, lie within 0.5 eV, and the levels there are smeared by 0.05 eV. A mode's diffusivity sums its couplings to the others by the heat flux, and we gave that sum's delta function a Gaussian's standard deviation of 1.7 meV, which is four spacings of the lower half of the modes. The modes have Bose–Einstein statistics, and the structure is frozen at every temperature. Anharmonicity, the long free paths of sound waves, any electrons' heat and a film's interfaces are left out.", "known_error": "It failed its check, and can read far too low. For 17 films of silicon nitride, silicon and carbon at room temperature, it gave a median 0.7 of the measured value, and 0.4 to 1.0 for eight in ten. It told them apart no better than one constant does. Hydrogenated silicon came out at a third of the measured value, and a bulk diamond-like carbon at under a tenth. Three carbon films read 0.8 to 1.5 at room temperature, and 0.4 to 0.9 at 100 K.", "cautions": ["Some of these results are doubtful; see the notes after them."], "at_300_k_w_per_m_k": 1.23, "along_x_y_and_z_at_300_k_w_per_m_k": [1.3, 1.09, 1.3], "by_temperature_w_per_m_k": {"100 K": 0.493, "150 K": 0.786, "200 K": 0.993, "250 K": 1.13, "300 K": 1.23, "400 K": 1.35, "500 K": 1.41, "600 K": 1.45}, "notes_on_the_results": {"cautions": ["In this cell, halving or doubling the Gaussian changes the value at 300 K by 10%.", "In this cell, halving or doubling the Gaussian changes the value at 100 K by 23%."]}}, "run_times": ["r²SCAN+rVV10 relaxation, perturbation theory and Allen–Feldman sums in our DFT code (100 atoms): 458 s on 16 vCPUs (AMD EPYC)."]}